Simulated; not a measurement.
{"formula": "Y3GaS6", "space_group": "Cmc2_1", "property": "point defect", "of": {"defect": "interstitial Y"}, "method": {"name": "r²SCAN supercell at one k-point, searched from several starting structures in PBEsol, corrected for its size, and set against HSE06's band edges", "program": "VASP 6.6.1, with our DFT code for the band edges and the permittivity, and pydefect 0.10.1 for the correction", "known_error": "This sort of defect wasn't checked systematically, but donors' levels deeper than 0.1 eV were 0.4 eV from measured ones on average, and anion vacancies' 0.6 eV; formation energies were 0.5 eV off for Schottky and Frenkel pairs, nearly all in halides, and a like calculation of neutral oxygen vacancies was 0.8 eV off."}, "notes": ["Charges from +3 to −3 were calculated, in a supercell of 60 atoms whose images lie 10.7 Å apart. There, at one mean-value k-point, away from Γ, VASP relaxed 16 defect structures with PBEsol, and then, with r²SCAN, the best at each charge that the defect held. A relaxation stops, often at its first step in the second functional, once it is predicted to gain under 4 meV more in the first or 8 meV in the second, and that gain is counted. One that runs out of steps may have up to 50 meV left. The size correction (after Kumagai and Oba) uses a static permittivity of 12.3 to 13.3 by axis.", "Each charge's spin was chosen at a k-point that splits degenerate levels, and in PBEsol unless another came close there, so a higher one may be the true one. Only its likeliest places were calculated, so a lower one may have been missed. Only the nearest neighbours are listed, so longer bonds may be left out.", "The remaining notes are on the crystal's structure and ground state.", "The gap in r²SCAN is typically 20 to 30% too narrow, by our tests."], "caution": "Some of these results are doubtful; see the notes after them.", "values": {"stable_charges": null, "transition_levels": null, "formation_energy_with_fermi_level_at_valence_band_top_eV": null, "formation_energy_with_fermi_level_in_mid_gap_eV": null}, "structure": {"cell": {"a": 10.694, "b": 13.287, "c": 6.451}, "sites": [["Y", "4a", 0, 0.0984, 0], ["Y", "8b", 0.185, 0.4002, 0.0875], ["Ga", "4a", 0, 0.2996, 0.6251], ["S", "4a", 0, 0.2832, 0.2758], ["S", "4a", 0, 0.459, 0.7691], ["S", "8b", 0.1626, 0.03, 0.2928], ["S", "8b", 0.1647, 0.2331, 0.8025]], "relaxed_in": "r²SCAN", "starting_structure": "a calculated one from the Materials Project"}, "ground_state": {"method": "r²SCAN", "program": "our DFT code", "energy_above_hull_meV_per_atom": 0, "magnetic_order": "none"}, "notes_on_the_results": {"notes": ["The band edges are HSE06's, by our DFT code, 3.1 eV apart. Aligned by the mean electrostatic potential, HSE06's valence-band top lies 0.39 eV below r²SCAN's, and its conduction-band bottom 0.19 eV above r²SCAN's, whose gap is 2.52 eV with the supercell's settings. Unless it is said below, a deep level stays put while those edges move, so its depth changes by that edge's shift.", "The defect's levels aren't settled, since at a charge of −3 the whole cell rearranged. Started from the same rearrangement, the perfect supercell gains nothing that matters in PBEsol, so the rearrangement is the defect's own, and reaches too far for this cell.", "The study goes on without counting those runs of the defect, so none of the numbers below is settled. As the Fermi level rises through the gap, the defect's charge goes from +3 to +1, then 0, then −1. (+3/+1) lies 1.35 eV above the valence-band top and 1.75 eV below the conduction-band bottom. It takes more than one electron at once (negative U), and there the charge +2 lies 0.28 eV higher. (+1/0) lies 2.59 eV above the valence-band top and 0.51 eV below the conduction-band bottom. (0/−1) lies 2.80 eV above the valence-band top and 0.30 eV below the conduction-band bottom.", "At a charge of +3, it has 7 S at 2.63 to 2.85 Å and 1 Ga at 2.89 Å. At a charge of +1, it has 5 S at 2.52 to 2.76 Å, and one Ga atom has moved 1.9 Å away from it. At a charge of 0, with one unpaired electron and 34% of the atoms' spin on one Y, it has 7 S at 2.63 to 3.17 Å, and one Ga atom has moved 1.7 Å away from it. At a charge of −1, with two unpaired electrons and 47% of the atoms' spin on two Y, it has 7 S at 2.71 to 3.02 Å and 2 Y at 3.20 to 3.29 Å, and one Ga atom has moved 1.7 Å away from it.", "Formation energy, not settled: 2.74 eV with the Fermi level in mid-gap (−1.50 eV at the valence-band top and 3.48 eV at the conduction-band bottom), under the conditions of growth that favour the defect most, with a chemical potential, counted from the element at 0 K, of −4.36 eV for Y, in equilibrium with solid Y₂S₃ (structure by analogy) and solid GaS from the Materials Project. Under the conditions that favour it least, it costs 1.68 eV more. Where the energy is below zero, the defect would form until it had moved the Fermi level.", "At a charge of +2 the defect can capture a hole from the valence-band top, which frees 1.63 eV. Its luminescence isn't settled, since its levels aren't, so these numbers are only for information. The atoms then rearrange, by 50.0 amu^½ Å in mass-weighted distance, and give 1.20 eV to phonons, so the emission peaks at 0.43 eV. An atom moves by 1.5 Å or more, so that distance is too long if a like site lies nearer. By the forces that set off that motion, the phonons' mean energy is 16 meV, and so the Huang–Rhys factor is 74. That makes the band 0.33 eV wide at half its height in the cold, and 0.60 eV at 300 K. The two states' parabolas cross 0.04 eV up, which is the classical barrier to capture without light. Any error in HSE06's gap passes into these energies. This capture is at the level (+3/+2), 1.63 eV above the valence-band top and 1.47 eV below the conduction-band bottom. That isn't among the levels above, since the state at a charge of +2 misses being stable by 0.28 eV where it comes nearest. In that state, with one unpaired electron and 36% of the atoms' spin on one Ga, it has 5 S at 2.51 to 2.72 Å, and one Ga atom has moved 1.8 Å away from it.", "At a charge of −3 at least one starting structure didn't settle, or rearranged the whole cell, and is left out.", "These further numbers aren't settled. Another state at a charge of −3 isn't counted, since the whole cell rearranged. If it is counted, then by r²SCAN's own states, at +3, +2, +1, 0, −1, −2 and −3, the uncounted state at a charge of −3 misses being stable by 0.22 eV."]}, "run_times": {"this_property": ["Our DFT code, r²SCAN single point (20 atoms, 24 k-points): 18 s on 4 vCPUs (AMD EPYC).", "Our DFT code, HSE06 single point with band energies (20 atoms, 36 k-points, bands at 3 k-points): 2.4 min on 32 vCPUs (AMD EPYC).", "Our DFT code, r²SCAN single point with band energies (20 atoms, 54 k-points, bands at 4 k-points): 39 s on 4 vCPUs (AMD EPYC).", "Our DFT code, r²SCAN DFPT Γ-point phonons, permittivity and Born charges with their ground state (20 atoms, 48 k-points, further k-points of its own for the field's response): 91 s on 16 vCPUs (AMD EPYC).", "pydefect, finite-size charge corrections, 23 runs: 2 to 3 s each on 4 vCPUs (AMD EPYC), summing to 51 s.", "Its runs, timed or not, include those on the perfect crystal, and any on an element, but not those behind its hull of competing phases."]}}